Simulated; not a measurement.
{"formula": "AgMn2GeTe4", "space_group": "I-42m", "property": "plasma frequency and Fermi velocity", "method": {"name": "r²SCAN+rVV10", "program": "The DFT code and BoltzTraP2 26.3.1", "known_error": "In our tests on 28 metals, its plasma frequencies missed the measured ones by 13% in the median and were mostly too high, most of all in the magnets Fe and FeSn, at 1.7 and 2.6 times the measured."}, "notes": ["BoltzTraP2 interpolated the bands from 210 irreducible k-points. The sums over the Fermi surface are at 300 K, without spin–orbit coupling. The plasma frequency is Drude's, unscreened. All electrons are taken to have one mean free path λ, which isn't calculated. Correlations that make electrons heavier are left out.", "These are the figures of the magnetic order that is given, and can change much with that order.", "The remaining notes are on the crystal's structure and ground state.", "r²SCAN+rVV10 can give a metal moments that are too large, or that the real one lacks, and can choose the wrong order."], "caution": "Some of these results are doubtful; see the notes after them.", "structure": {"cell": {"a": 6.35, "c": 12.397}, "sites": [["Ag", "2a", 0, 0, 0], ["Mn", "4d", 0, 0.5, 0.25], ["Ge", "2b", 0, 0, 0.5], ["Te", "8i", 0.2462, 0.2462, 0.3715]], "relaxed_in": "r²SCAN+rVV10", "starting_structure": "a calculated one from the Alexandria database"}, "values": {"plasma_frequency_eV": 0.44, "rms_fermi_velocity_1e5_m_per_s": 2.42, "resistivity_times_mean_free_path_1e-16_ohm_m2": 731, "lowest_plasma_frequency_eV": 0.42, "highest_plasma_frequency_eV": 0.46, "resistivity_times_mean_free_path_along_best_axis_1e-16_ohm_m2": 597, "resistivity_times_mean_free_path_along_worst_axis_1e-16_ohm_m2": 823, "spin_polarisation_of_current_percent": 46}, "ground_state": {"method": "r²SCAN+rVV10", "program": "dft", "energy_above_hull_meV_per_atom": 72, "magnetic_order": "ferromagnetic"}, "notes_on_the_results": {"notes": ["The plasma frequency is 0.42 eV in the ab plane and 0.46 along c, with a root mean square of 0.44.", "The resistivity times λ is 823 × 10⁻¹⁶ Ω m² in the ab plane and 597 along c, with a harmonic mean of 731.", "The mean plasma frequency is 0.37 eV for the majority spin and 0.23 eV for the minority spin, which add in squares. In these sums the two spins have 0.01 and 0.03 states per eV and atom, with root-mean-square velocities of 3.74 and 1.50 × 10⁵ m/s. With one relaxation time, the current's spin polarisation is 46%, in favour of the majority spin.", "In this method it has few carriers, whose number rests on a slight overlap of the bands, so these figures are only rough.", "The remaining notes are on the crystal's structure and ground state.", "The ground state's bands, in r²SCAN+rVV10, touch or overlap only slightly, and that functional can close a real gap."]}, "run_times": {"this_property": ["r²SCAN+rVV10 single point with band energies, 5 runs (8 atoms, 392 k-points, spin-polarised): from 29 s (bands at 38 k-points) to 72 s (bands at 320 k-points) on 16 vCPUs (AMD EPYC), summing to 3.9 min.", "BoltzTraP2, band interpolation and Boltzmann transport, 3 runs (8 atoms, 5 bands): from 2 s (38 irreducible k-points) to 3 s (210 irreducible k-points) on 4 vCPUs (Intel Xeon), summing to 7 s.", "Together these used 63 vCPU-minutes."]}}